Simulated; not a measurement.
{"material": "amorphous Sn₆₄W₂₀Al₁₆ oxide", "family": "amorphous oxide semiconductors", "design": {"base": "Sn", "second": "Al", "second_percent": 16, "third": "W", "third_percent": 20, "fourth": null, "fourth_percent": 0}, "nominal_atomic_percent": {"Al": 5.13, "O": 67.95, "Sn": 20.51, "W": 6.41}, "method": "One cell of this glass, which learned potentials quenched from the melt and DFT then relaxed. One cell's values scatter about the glass's. Springs kept the hot anions from pairing. So fast a quench leaves more disorder than a real glass has, and the composition may really crystallise or unmix. VASP then calculated the cells in r²SCAN+rVV10 at one k-point, without spin. A cell counts as relaxed if no force is over 0.15 eV/Å. A learned potential proposes how the ions follow a strain or a field, and directions in which it slides are pinned. That can leave one cell's modulus a fifth too high. The moduli are Voigt's averages, an upper bound. Neighbours are counted within 1.32 times the cation's usual distance to its three nearest anions, and their means are over the cations. The mean bond length averages each kind of bond's median. The formation energy is from the elements' crystals and molecules, whose runs had their own cutoff and k-meshes, with no correction. The electrons' responses are plain r²SCAN's. The spectrum is of independent electrons on a finer mesh, with the empty bands raised by HSE06's shift. Tauc's line is fitted where α is 30,000 to 200,000 per cm, and no gap is given where it ends well below the cells' lowest transitions. The index is at 633 nm, from ε∞ in a finite field, with that spectrum's dispersion.", "check_against_measurements": {"summary": "Against measurements on dense films and bulk glasses of oxides and oxynitrides, this method's mean error, and its root-mean-square error in a change, were: density 1% low and 5% (45 cases); Young's modulus 18% low and 21% (29 cases); index 1% high and 3% (34 cases); dielectric constant κ 3% low and 37% (76 cases); Tauc gap 13% low and 23% (31 cases, and 1 with no value). Over amorphous materials of all sorts, they were 1% high and 2% for 50 bond lengths, and 1% high and 13% for 53 coordination numbers. No formation energy or thermal conductivity was compared.", "properties": {"density": {"bar": "met", "least_change_taken_as_resolved": "12%"}, "Young's modulus": {"bar": "missed, with an error in a change of 21% (23% among films), against a bar of 11% and 64% for predicting no change", "least_change_taken_as_resolved": "26%"}, "refractive index": {"bar": "missed, with an error in a change of 4.1% among films, against a bar of 3.5% and 19% for predicting no change", "least_change_taken_as_resolved": "7%"}, "dielectric constant κ": {"bar": "missed, with an error in a change of 37% (45% among films), against a bar of 15% and 90% for predicting no change", "least_change_taken_as_resolved": "57%"}, "mean bond length": {"bar": "missed, with an error in a change of 2.7% among films, against a bar of 2% and 22% for predicting no change", "least_change_taken_as_resolved": "4%"}, "mean coordination number": {"bar": "missed, with an error in a change of 13% (15% among films), against a bar of 10% and 69% for predicting no change", "least_change_taken_as_resolved": "17%"}}}, "atoms_in_the_cell": {"Al": 4, "O": 67, "Sn": 20, "W": 7}, "density_g_per_cm3": 6.05, "youngs_modulus_gpa": 92.219, "mean_coordination": 5.355, "mean_bond_length_angstrom": 1.977, "formation_energy_ev_per_atom": -1.988, "static_dielectric_constant": 12.316, "refractive_index": 1.987, "tauc_gap_ev": 3.404, "bulk_modulus_gpa": 59.478, "shear_modulus_gpa": 37.137, "electronic_dielectric_constant": 3.774, "hse06_gap_between_levels_at_gamma_ev": 2.814, "failures": [], "structure_from_the_learned_potential": {"cubic_cell_side_angstrom": 10.996, "positions_angstrom": {"Al": [[4.829, 5.767, 6.115], [1.989, 4.341, 0.007], [9.876, 2.882, 10.531], [8.939, 4.22, 4.144]], "O": [[6.266, 5.661, 0.093], [10.982, 2.483, 6.226], [6.173, 2.654, 1.396], [8.199, 5.611, 4.842], [0.933, 2.095, 3.239], [4.699, 4.082, 5.401], [8.337, 1.844, 10.721], [5.997, 2.925, 10.006], [4.531, 5.326, 2.024], [3.821, 2.373, 3.38], [8.766, 4.317, 10.465], [1.789, 4.488, 7.197], [10.623, 7.261, 8.309], [3.372, 9.039, 5.734], [7.932, 9.695, 8.117], [1.323, 8.67, 0.245], [7.582, 4.263, 7.562], [3.387, 2.926, 0.565], [8.624, 2.8, 5.182], [3.716, 10.146, 3.227], [9.551, 10.898, 6.593], [5.87, 8.808, 4.149], [1.611, 10.913, 4.669], [2.322, 0.234, 10.008], [1.222, 5.894, 10.29], [3.573, 6.706, 6.933], [6.354, 6.709, 6.144], [5.723, 10.057, 6.6], [6.532, 2.783, 3.779], [4.203, 1.854, 8.526], [4.775, 0.836, 0.099], [4.238, 8.304, 0.976], [4.336, 0.7, 5.058], [10.771, 9.435, 9.417], [7.319, 7.945, 0.254], [5.058, 8.007, 9.183], [7.781, 1.721, 7.94], [0.623, 9.419, 6.735], [0.934, 6.951, 5.528], [6.905, 6.564, 2.762], [9.848, 0.23, 3.641], [9.911, 4.934, 6.772], [1.988, 4.733, 1.836], [5.856, 2.01, 6.407], [1.861, 10.852, 1.544], [2.202, 7.703, 8.792], [2.339, 7.215, 2.787], [10.63, 4.764, 3.944], [1.655, 0.944, 7.585], [9.123, 3.151, 2.677], [7.879, 6.993, 8.797], [7.466, 0.528, 1.928], [0.172, 3.857, 0.427], [9.891, 9.914, 1.066], [2.219, 4.635, 4.372], [10.822, 1.433, 0.062], [5.003, 4.939, 7.844], [4.275, 6.326, 4.43], [2.086, 3.036, 9.686], [8.761, 7.88, 6.165], [9.975, 7.108, 10.966], [10.331, 2.878, 8.776], [6.777, 10.639, 10.356], [7.221, 0.235, 4.76], [0.609, 8.981, 3.038], [3.642, 5.193, 10.432], [8.761, 8.502, 3.394]], "Sn": [[9.161, 3.018, 7.143], [5.738, 7.167, 1.373], [2.612, 9.001, 1.899], [0.263, 3.637, 2.365], [0.506, 10.67, 10.863], [8.181, 6.09, 6.956], [1.188, 2.796, 7.957], [6.787, 8.806, 9.494], [7.438, 0.197, 6.729], [5.945, 3.138, 8.065], [5.106, 4.054, 0.476], [3.921, 6.431, 8.898], [1.992, 7.96, 6.789], [0.655, 5.041, 5.688], [7.373, 7.435, 4.463], [2.463, 0.882, 3.212], [8.227, 6.118, 10.589], [0.472, 0.43, 6.104], [8.219, 1.499, 3.568], [9.81, 9.038, 7.558]], "W": [[10.006, 9.63, 2.8], [0.457, 7.469, 9.966], [3.461, 1.586, 10.13], [3.105, 5.675, 3.207], [5.091, 2.495, 4.731], [4.743, 9.904, 5.066], [6.826, 1.223, 0.361]]}}, "structure_relaxed_by_dft": {"cubic_cell_side_angstrom": 10.994, "positions_angstrom": {"Al": [[4.822, 5.781, 6.104], [1.992, 4.326, 0.009], [9.87, 2.876, 10.528], [8.935, 4.219, 4.145]], "O": [[6.268, 5.647, 0.11], [10.978, 2.495, 6.213], [6.174, 2.646, 1.399], [8.192, 5.607, 4.842], [0.937, 2.086, 3.203], [4.68, 4.111, 5.379], [8.328, 1.851, 10.74], [5.954, 2.915, 10.009], [4.537, 5.315, 2.046], [3.837, 2.382, 3.343], [8.772, 4.323, 10.462], [1.793, 4.472, 7.212], [10.613, 7.255, 8.309], [3.378, 9.054, 5.754], [7.934, 9.68, 8.115], [1.328, 8.648, 0.238], [7.575, 4.265, 7.575], [3.377, 2.914, 0.572], [8.628, 2.798, 5.186], [3.724, 10.134, 3.227], [9.538, 10.906, 6.594], [5.882, 8.817, 4.171], [1.658, 10.954, 4.675], [2.337, 0.229, 9.986], [1.229, 5.871, 10.274], [3.553, 6.698, 6.926], [6.351, 6.711, 6.146], [5.71, 10.084, 6.611], [6.542, 2.799, 3.77], [4.205, 1.831, 8.494], [4.778, 0.812, 0.108], [4.237, 8.301, 0.976], [4.34, 0.734, 5.047], [10.778, 9.431, 9.401], [7.314, 7.947, 0.255], [5.058, 7.982, 9.194], [7.764, 1.718, 7.946], [0.61, 9.417, 6.694], [0.933, 6.946, 5.529], [6.925, 6.577, 2.761], [9.856, 0.242, 3.677], [9.904, 4.939, 6.776], [1.99, 4.727, 1.839], [5.864, 2.045, 6.386], [1.879, 10.845, 1.525], [2.196, 7.718, 8.789], [2.324, 7.203, 2.778], [10.626, 4.758, 3.953], [1.608, 0.911, 7.585], [9.121, 3.151, 2.679], [7.866, 6.983, 8.798], [7.46, 0.501, 1.95], [0.182, 3.835, 0.424], [9.907, 9.921, 1.07], [2.216, 4.617, 4.388], [10.824, 1.419, 0.023], [4.997, 4.94, 7.832], [4.263, 6.357, 4.429], [2.101, 3.028, 9.673], [8.767, 7.885, 6.164], [9.976, 7.103, 10.966], [10.317, 2.877, 8.772], [6.775, 10.623, 10.356], [7.213, 0.246, 4.767], [0.626, 8.998, 3.064], [3.64, 5.188, 10.431], [8.763, 8.516, 3.405]], "Sn": [[9.149, 3.02, 7.145], [5.735, 7.16, 1.381], [2.61, 8.989, 1.901], [0.262, 3.649, 2.367], [0.523, 10.659, 10.846], [8.177, 6.091, 6.957], [1.178, 2.772, 7.959], [6.783, 8.8, 9.49], [7.437, 0.188, 6.734], [5.936, 3.14, 8.068], [5.095, 4.049, 0.493], [3.902, 6.421, 8.891], [1.989, 7.972, 6.781], [0.658, 5.034, 5.702], [7.38, 7.44, 4.471], [2.483, 0.894, 3.18], [8.221, 6.122, 10.593], [0.45, 0.438, 6.066], [8.215, 1.5, 3.571], [9.815, 9.039, 7.557]], "W": [[10.015, 9.641, 2.811], [0.467, 7.452, 9.96], [3.477, 1.586, 10.116], [3.099, 5.664, 3.218], [5.092, 2.519, 4.721], [4.739, 9.924, 5.058], [6.82, 1.21, 0.378]]}}, "run_times": ["melt and quench on the learned potential PET-MAD-S 1.6 (with VASP's single points, to correct its pressure), 6 runs (98 to 102 atoms): 2,033 to 4,803 s each on 16 vCPUs (AMD EPYC, Intel Xeon).", "r²SCAN+rVV10 relaxation in VASP, 6 runs (98 to 102 atoms): 303 to 3,990 s each on 16 vCPUs (AMD EPYC, Intel Xeon).", "r²SCAN response to a field in VASP, 4 runs (98 to 102 atoms): 1,471 to 3,350 s each on 16 vCPUs (AMD EPYC, Intel Xeon).", "r²SCAN+rVV10 force constants in VASP, 4 runs (98 to 102 atoms): 682 to 744 s each on 16 vCPUs (AMD EPYC, Intel Xeon).", "r²SCAN+rVV10 elastic constants in VASP, 6 runs (98 to 102 atoms): 1,141 to 2,550 s each on 16 vCPUs (AMD EPYC, Intel Xeon).", "HSE06 levels in VASP, 4 runs (98 to 102 atoms): 161 to 425 s each on 16 vCPUs (AMD EPYC, Intel Xeon).", "r²SCAN optical spectrum in VASP, 4 runs (98 to 102 atoms): 1,279 to 2,205 s each on 16 vCPUs (AMD EPYC, Intel Xeon)."]}